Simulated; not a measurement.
{"formula": "SrAgSn2", "space_group": "Cmcm", "property": "optical response and colour of a metal", "method": {"name": "r²SCAN", "program": "dft", "known_error": "In our tests on 21 metals, its reflectance near 633 nm missed the measured one by 4 percentage points in the median, but by 19 to 28 in copper, TiN and AuAl₂, and in an earlier test by 38 in VN."}, "notes": ["The spectrum is that of independent particles, without local fields or spin–orbit coupling. The free electrons' damping isn't calculated, but taken as 0.1 eV. The transitions between bands are smeared by 0.1 eV, and their lifetimes, which would smooth peaks and dips, are left out.", "A reflectance is a flat surface's at normal incidence, and the colour is that of its mirror reflection in daylight. They and ε are means over polarisations. The film is free-standing and has that mean ε, and the sunlight is AM1.5G. The sphere is far smaller than the wavelength, and a value for a range is a mean over photon energy. The dip is the lowest clear local minimum from 390 to 750 nm, and its place is only rough.", "r²SCAN puts the filled d bands of Ag too high, so any transitions from them begin too low, in a true metal by some tenths of an eV.", "The lowest plasmon is taken as the first energy at which ε₁ rises through zero with an ε₂ under 2, or under 5 if that zero is sharp. The strongest peak of energy loss can lie far higher. Over 8 eV ε₁ often grazes zero, so the plasmon can be many eV wide, and another zero could have counted. Its energy hasn't been tested against measurement."], "structure": {"cell": {"a": 4.721, "b": 20.673, "c": 4.575}, "sites": [["Sr", "4c", 0, 0.1048, 0.25], ["Ag", "4c", 0, 0.3303, 0.25], ["Sn", "4c", 0, 0.4605, 0.25], ["Sn", "4c", 0, 0.7515, 0.25]], "relaxed_in": "r²SCAN", "starting_structure": "a guess, made by putting other elements into another crystal's structure, and relaxing or resizing it with learned potentials"}, "values": {"unscreened_plasma_energy_of_free_electrons_eV": 4.7, "least_unscreened_plasma_energy_over_polarisations_eV": 2.05, "polarisation_of_plasmon_and_onset": "along a", "lowest_plasmon_eV": 11.8, "interband_onset_eV": null, "reflectance_percent": {"450 nm": 46, "550 nm": 45, "633 nm": 47, "650 nm": 47}, "permittivity_at_633_nm": {"ε1": 2.9, "ε2": 12}, "dip_in_reflectance": {"wavelength_nm": 550, "reflectance_percent": 45}, "interband_ε2": {"0.5 eV": 25, "0.75 eV": 18, "1 eV": 21, "1.25 eV": 15, "1.5 eV": 13, "2 eV": 12, "3 eV": 14, "5 eV": 4.8}, "colour_CIELAB": {"L*": 74, "a*": 0, "b*": -1, "C*": 1}, "sunlight_absorbed_by_an_opaque_piece_percent": 44, "daylight_through_a_10_nm_film_percent": 31, "width_of_hyperbolic_range_eV": 0.0, "absorption_of_a_small_sphere_in_water_um2_per_um3": {"400 to 700 nm": 19, "700 to 1350 nm": 7.0}, "mean_interband_ε2_from_800_to_2500_nm": 18}, "ground_state": {"method": "r²SCAN", "program": "dft", "energy_above_hull_meV_per_atom": 5, "magnetic_order": "none"}, "notes_on_the_results": {"notes": ["The free electrons' plasma energy is 4.70 eV (5.7 along a, 2.0 along b and 5.5 along c). The plasmon is given for light polarised along a, where the crystal conducts best. That polarisation's ε₁ first rises through zero at 2.77 eV, but with an ε₂ of 6.6 that is too damped to count as a plasmon. The lowest zero that is sharp, or has little loss, is the plasmon at 11.80 eV.", "Up to 8 eV, the mean ε₂ of the transitions between bands has a local peak of 16 at 2.4 eV. For light polarised along a, the ε₂ of the transitions between bands is already over 1 at 0.3 eV, the lowest energy that is looked at, so no onset is given. A clear window, in which it stays under 1 just above the plasmon, is looked for only where the plasmon lies under 5 eV.", "At 633 nm, by axis, ε is −3.7 + 8.0i along a, 10 + 17i along b and 1.9 + 13i along c. Depending on the polarisation, it reflects 51% along a, 46% along b and 43% along c, a contrast of 8 points.", "The absorption of a small sphere of it in water has no strong, clear peak between 0.5 and 5 eV, but rises to 104 μm² per μm³ by 5 eV. The sphere's plasmon needs ε₁ near −3.5 and a small ε₂.", "From 0.3 eV, the lowest energy that is looked at, to 3.48 eV, ε₁ is negative for one polarisation and positive for another. But to count as hyperbolic it has to be larger in size than ε₂ in both, and no such range is 0.05 eV wide. Within that stretch it comes nearest at 1.40 eV, where ε is −14 + 10i along a, 11 + 14i along b and −7.7 + 16i along c."]}, "run_times": {"this_property": ["r²SCAN single point with independent-particle optics (8 atoms, 270 k-points, 72 empty bands): 25 min on 4 vCPUs (AMD EPYC)."]}}